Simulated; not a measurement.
{"formula": "AgZnAl", "space_group": "P3m1", "property": "optical response and colour of a metal", "method": {"name": "r²SCAN", "program": "dft", "known_error": "In our tests on 21 metals, its reflectance near 633 nm missed the measured one by 4 percentage points in the median, but by 19 to 28 in copper, TiN and AuAl₂, and in an earlier test by 38 in VN."}, "notes": ["The spectrum is that of independent particles, without local fields or spin–orbit coupling. The free electrons' damping isn't calculated, but taken as 0.1 eV. The transitions between bands are smeared by 0.1 eV, and their lifetimes, which would smooth peaks and dips, are left out.", "A reflectance is a flat surface's at normal incidence, and the colour is that of its mirror reflection in daylight. They and ε are means over polarisations. The film is free-standing and has that mean ε, and the sunlight is AM1.5G. The sphere is far smaller than the wavelength, and a value for a range is a mean over photon energy.", "r²SCAN puts the filled d bands of Ag too high, so any transitions from them begin too low, in a true metal by some tenths of an eV.", "The lowest plasmon is taken as the first energy at which ε₁ rises through zero with an ε₂ under 2, or under 5 if that zero is sharp. The strongest peak of energy loss can lie far higher. Over 8 eV ε₁ often grazes zero, so the plasmon can be many eV wide, and another zero could have counted. Its energy hasn't been tested against measurement."], "structure": {"cell": {"a": 2.887, "c": 13.115}, "sites": [["Ag", "1a", 0, 0, 0], ["Ag", "1b", "1/3", "2/3", 0.4922], ["Zn", "1a", 0, 0, 0.3231], ["Zn", "1c", "2/3", "1/3", 0.1669], ["Al", "1b", "1/3", "2/3", 0.8314], ["Al", "1c", "2/3", "1/3", 0.6618]], "relaxed_in": "r²SCAN", "starting_structure": "a calculated one from the Alexandria database"}, "values": {"unscreened_plasma_energy_of_free_electrons_eV": 6.58, "least_unscreened_plasma_energy_over_polarisations_eV": 6.03, "polarisation_of_plasmon_and_onset": "across c", "lowest_plasmon_eV": 11.5, "interband_onset_eV": null, "reflectance_percent": {"450 nm": 81, "550 nm": 79, "633 nm": 80, "650 nm": 80}, "permittivity_at_633_nm": {"ε1": -28, "ε2": 27}, "interband_ε2": {"0.5 eV": 126, "0.75 eV": 136, "1 eV": 84, "1.25 eV": 57, "1.5 eV": 44, "2 eV": 26, "3 eV": 9.3, "5 eV": 2.1}, "plasmonic_quality_−ε1/ε2_at_633_nm": 1.0, "colour_CIELAB": {"L*": 91, "a*": 1, "b*": -1, "C*": 1}, "sunlight_absorbed_by_an_opaque_piece_percent": 19, "daylight_through_a_10_nm_film_percent": 13, "width_of_hyperbolic_range_eV": 0.0, "absorption_of_a_small_sphere_in_water_um2_per_um3": {"400 to 700 nm": 6.8, "700 to 1350 nm": 1.7}, "mean_interband_ε2_from_800_to_2500_nm": 88}, "ground_state": {"method": "r²SCAN", "program": "dft", "energy_above_hull_meV_per_atom": 36, "magnetic_order": "none"}, "notes_on_the_results": {"notes": ["The free electrons' plasma energy is 6.58 eV (6.8 across c and 6.0 along c). The plasmon is given for light polarised across c, where the crystal conducts best. With the transitions between bands, the lowest plasmon lies at 11.50 eV, where that polarisation's ε₁ rises through zero and ε₂, with the free electrons' part, is 1.1.", "For light polarised across c, the ε₂ of the transitions between bands is already over 1 at 0.3 eV, the lowest energy that is looked at, so no onset is given. A clear window, in which it stays under 1 just above the plasmon, is looked for only where the plasmon lies under 5 eV.", "At 633 nm, depending on the polarisation, it reflects 83% across c and 73% along c, a contrast of 10 points.", "The absorption of a small sphere of it in water has no strong, clear peak between 0.5 and 5 eV, but rises to 160 μm² per μm³ by 5 eV. The sphere's plasmon needs ε₁ near −3.5 and a small ε₂.", "The remaining notes are on the crystal's structure and ground state.", "The crystal's relaxation began in space group Cm with 6 atoms in the primitive cell, and ended within 0.03 Å of the higher symmetry of space group P3m1."]}, "run_times": {"this_property": ["r²SCAN single point with independent-particle optics (6 atoms, 675 k-points, 65 bands, k·p interpolation between the k-points): 2.6 min on 4 vCPUs (Intel Xeon)."]}}